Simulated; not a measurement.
{"formula": "Ba4Mg3Ag", "space_group": "P4/mmm", "property": "relaxed structure and formation energy", "method": {"name": "r²SCAN", "program": "dft", "known_error": "On alloys and other crystals with few anions or none in our tests, it missed measured formation enthalpies by 0.05 eV per atom and volumes by 1.5% on average. Its competing phases and elements may have used any of our builds. Put on one zero, their energies agreed within 0.13 meV per atom in nine of ten, but about one magnetic run in fifty ended in another state."}, "notes": ["A learned potential took the relaxation's first steps, and DFT finished it. No distortion of lower symmetry was looked for, except any that an order of spins or orbitals brings, so the crystal may be unstable against one.", "The hull is built from a list of measured and predicted phases of these elements, in the same method. Most of those were relaxed by a learned potential and then loosely by DFT, which in a few left the potential's cell as it was.", "In our tests the cohesive energies of 22 transition metals missed by 0.4 eV per atom on average, and a compound carries its elements' errors in proportion.", "The states at the Fermi level are averaged over about 0.1 eV.", "A label such as Ba1 counts that element's sites, in the structure's order.", "The formation energy is relative to bcc Ba, hcp Mg and fcc Ag.", "Our list of phases has no other structure of this formula, so none was compared."], "values": {"formation_energy_eV_per_atom": -0.086, "energy_above_hull_meV_per_atom": 35, "cohesive_energy_eV_per_atom": 2.11, "band_gap_eV": 0.0, "states_at_fermi_level_per_eV_per_atom": 0.96, "unenhanced_sommerfeld_coefficient_mJ_per_K2_per_mol_of_atoms": 2.27, "density_g_per_cm3": 3.8, "volume_Å3_per_atom": 39.86, "magnetic_order": "none", "dimensions_of_bonding": 3, "is_polar": false, "nearest_neighbours_Å": {"Ba–Ag": 3.6, "Ba–Mg": 3.76}, "neighbours": {"Ba1": "8 Mg at 3.76 Å and 4 Ba at 4.27 Å", "Ba2": "4 Ag at 3.60 Å, 4 Mg at 3.79 Å and 5 Ba (1 at 3.92 and 4 at 4.27 Å)", "Mg1": "8 Ba at 3.76 Å", "Mg2": "8 Ba (4 at 3.76 and 4 at 3.79 Å)", "Ag": "8 Ba at 3.60 Å [cube]"}, "lowest_mixture_of_other_formulas": [{"formula": "BaMg2", "space_group": "P6_3/mmc", "share_of_atoms": 0.562, "formation_energy_eV_per_atom": -0.097, "structure_is_from": "the Materials Project"}, {"formula": "BaAg", "space_group": "Pnma", "share_of_atoms": 0.25, "formation_energy_eV_per_atom": -0.267, "structure_is_from": "the Materials Project"}, {"formula": "Ba", "share_of_atoms": 0.188}], "energy_above_that_mixture_meV_per_atom": 35}, "structure": {"cell": {"a": 4.271, "c": 17.485}, "sites": [["Ba", "2g", 0, 0, 0.1286], ["Ba", "2g", 0, 0, 0.3879], ["Mg", "1c", 0.5, 0.5, 0], ["Mg", "2h", 0.5, 0.5, 0.2565], ["Ag", "1d", 0.5, 0.5, 0.5]], "relaxed_in": "r²SCAN", "before_relaxation": {"source": "a calculated one from the Alexandria database", "space_group": "P4/mmm", "cell": {"a": 4.262, "c": 17.573}, "sites": [["Ba", "2g", 0, 0, 0.1274], ["Ba", "2g", 0, 0, 0.3862], ["Mg", "1c", 0.5, 0.5, 0], ["Mg", "2h", 0.5, 0.5, 0.2549], ["Ag", "1d", 0.5, 0.5, 0.5]]}}, "notes_on_the_results": {"notes": ["The relaxed crystal is itself among the listed phases, one from Alexandria.", "No moments survive from a start with parallel spins."]}, "run_times": {"relaxation_and_ground_state": ["The learned potential PET-MAD, first guess at the structure, which DFT may not use (8 atoms): 16 s on 4 vCPUs (AMD EPYC).", "r²SCAN single point, 3 runs (8 atoms): from 8 s (98 k-points, light settings) to 20 s (32 k-points, spin-polarised) on 4 vCPUs (AMD EPYC), summing to 43 s.", "r²SCAN relaxation (8 atoms, 144 k-points, 5 steps): 27 s on 4 vCPUs (AMD EPYC).", "r²SCAN relaxation (8 atoms, 256 k-points, 5 steps): 13 s on 16 vCPUs (AMD EPYC).", "r²SCAN single point with band energies (8 atoms, 243 k-points, bands at 100 k-points): 10 s on 16 vCPUs (AMD EPYC).", "Together these used 12 vCPU-minutes."]}}